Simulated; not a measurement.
{"formula": "MgIrCuGa", "space_group": "F-43m", "property": "plasma frequency and Fermi velocity", "method": {"name": "r²SCAN", "program": "The DFT code and BoltzTraP2 26.3.1", "known_error": "In our tests on 28 metals, its plasma frequencies missed the measured ones by 13% in the median and were mostly too high, most of all in the magnets Fe and FeSn, at 1.7 and 2.6 times the measured."}, "notes": ["BoltzTraP2 interpolated the bands from 120 irreducible k-points. The sums over the Fermi surface are at 300 K, without spin–orbit coupling. The plasma frequency is Drude's, unscreened. All electrons are taken to have one mean free path λ, which isn't calculated. Correlations that make electrons heavier are left out."], "structure": {"cell": {"a": 6.075}, "sites": [["Mg", "4a", 0, 0, 0], ["Ir", "4c", 0.25, 0.25, 0.25], ["Cu", "4d", 0.75, 0.75, 0.75], ["Ga", "4b", 0.5, 0.5, 0.5]], "relaxed_in": "r²SCAN", "starting_structure": "a calculated one from the Open Quantum Materials Database"}, "values": {"plasma_frequency_eV": 7.18, "rms_fermi_velocity_1e5_m_per_s": 8.82, "resistivity_times_mean_free_path_1e-16_ohm_m2": 8.97}, "ground_state": {"method": "r²SCAN", "program": "dft", "energy_above_hull_meV_per_atom": 78, "magnetic_order": "none"}, "notes_on_the_results": {"notes": ["On their own k-mesh, these sums have 0.36 states per eV and atom at the Fermi level."]}, "run_times": {"this_property": ["r²SCAN single point with band energies, 3 runs (4 atoms, 9×9×9 k-mesh): from 6 s (bands at 56 k-points) to 14 s (bands at 320 k-points) on 4 vCPUs (AMD EPYC), summing to 27 s.", "BoltzTraP2, band interpolation and Boltzmann transport, 2 runs (4 atoms, 3 bands): 9 s (120 irreducible k-points) and 11 s (56 irreducible k-points) on 4 vCPUs (AMD EPYC).", "Together these used 3.1 vCPU-minutes."]}}